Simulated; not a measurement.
{"formula": "AgPS", "space_group": "Pnma", "property": "point defect", "of": {"defect": "interstitial H"}, "method": {"name": "r²SCAN supercell at one k-point, searched from several starting structures in PBEsol, corrected for its size, and set against HSE06's band edges", "program": "VASP 6.6.1, with our DFT code for the band edges and the permittivity, and pydefect 0.10.1 for the correction", "known_error": "Hydrogen's levels were 0.07 eV from measured ones on average in eight semiconductors; formation energies were 0.5 eV off for Schottky and Frenkel pairs, nearly all in halides, and a like calculation of neutral oxygen vacancies was 0.8 eV off."}, "notes": ["Charges from +1 to −1 were calculated, in a supercell of 72 atoms whose images lie 11.8 Å apart. There, at one mean-value k-point, away from Γ, VASP relaxed 13 defect structures with PBEsol, and then, with r²SCAN, the best at each charge that the defect held. A relaxation stops, often at its first step in the second functional, once it is predicted to gain under 4 meV more in the first or 8 meV in the second, and that gain is counted. One that runs out of steps may have up to 50 meV left. The size correction (after Kumagai and Oba) uses a static permittivity of 9.6 to 10.6 by axis, from our DFT code's perturbation theory with r²SCAN. That functional gives this crystal a direct gap of only 0.49 eV, so the permittivity is a rough one, from a coarse k-mesh that avoids the points of high symmetry.", "H₂ is taken as no richer than at 1000 K and 1 bar, and all else is at 0 K. Steam and hydrogen's other gaseous compounds are counted only as solids at 0 K, so in a crystal that hydrogen reduces easily the true formation energy is higher.", "Only its likeliest places were calculated, so a lower one may have been missed. Only the nearest neighbours are listed, so longer bonds may be left out.", "The remaining notes are on the crystal's structure and ground state.", "r²SCAN puts Cu's and Ag's filled d levels too high, so such a compound's gap is typically 0.6 to 1.1 eV too narrow, and can close."], "structure": {"cell": {"a": 11.992, "b": 3.541, "c": 5.878}, "sites": [["Ag", "4c", 0.1468, 0.25, 0.0913], ["P", "4c", 0.0013, 0.25, 0.3739], ["S", "4c", 0.3428, 0.25, 0.2666]], "relaxed_in": "r²SCAN", "starting_structure": "a calculated one from the Alexandria database"}, "values": {"host_band_gap_eV": 0.89, "stable_charges": [1, -1], "transition_levels": [{"charges": "+1/-1", "above_valence_band_eV": 0.57, "below_conduction_band_eV": 0.32}], "formation_energy_with_fermi_level_at_valence_band_top_eV": {"+1": 1.09, "-1": 2.22}, "formation_energy_with_fermi_level_in_mid_gap_eV": 1.53, "growth_for_these_energies": {"favours_the_defect": "most", "chemical_potentials_from_elements_at_0_K_eV": {"H": -0.71}, "in_equilibrium_with": ["H₂ gas at 1000 K and 1 bar"]}}, "ground_state": {"method": "r²SCAN", "program": "our DFT code", "energy_above_hull_meV_per_atom": 35, "magnetic_order": "none"}, "notes_on_the_results": {"notes": ["Aligned by the mean electrostatic potential, HSE06's valence-band top lies 0.37 eV below r²SCAN's, and its conduction-band bottom 0.14 eV above r²SCAN's, whose gap is 0.37 eV with the supercell's settings. Unless it is said below, a deep level stays put while those edges move, so its depth changes by that edge's shift.", "The level (+1/−1) takes more than one electron at once (negative U), and there the charge 0 lies 0.26 eV higher by a hydrogen-like estimate.", "At a charge of +1, it has 1 S at 1.38 Å. At a charge of −1, it has 1 P at 1.41 Å."]}, "run_times": {"this_property": ["Our DFT code, r²SCAN single point (12 atoms, 48 k-points): 8 s on 4 vCPUs (AMD EPYC).", "Our DFT code, HSE06 single point with band energies (12 atoms, 64 k-points, bands at 1 k-point): 65 s on 16 vCPUs (AMD EPYC).", "Our DFT code, HSE06 single point (12 atoms, 64 k-points): 46 s on 16 vCPUs (AMD EPYC).", "Our DFT code, r²SCAN single point with band energies (12 atoms, 120 k-points, bands at 4 k-points): 10 s on 4 vCPUs (AMD EPYC).", "Our DFT code, r²SCAN DFPT permittivity and Born charges with their ground state (12 atoms, 30 k-points): 1.8 min on 16 vCPUs (AMD EPYC).", "Our DFT code, r²SCAN DFPT Γ-point phonons with their ground state (12 atoms, 30 k-points): 6.3 min on 16 vCPUs (AMD EPYC).", "pydefect, finite-size charge corrections, 13 runs: 2 to 3 s each on 4 vCPUs (AMD EPYC), summing to 35 s.", "Its runs, timed or not, include those on the perfect crystal, and any on an element, but not those behind its hull of competing phases."]}}